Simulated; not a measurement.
{"formula": "Ca2Zr7O16", "space_group": "R-3", "property": "surface energy and band edges", "of": {"face": "(0 1 -1 2)", "termination": "O, with O at 0.20 Å and Zr at 0.39 Å beneath it as cut"}, "method": {"name": "r²SCAN on a slab, with HSE06 for the band edges that are marked so", "program": "dft", "known_error": "In our tests on ten faces, ionisation energies were on average 0.4 eV off in HSE06 and 0.8 in r²SCAN, and up to 1.1 and 1.7 too low (MgO), and seven faces' affinities 0.3 and 0.4 eV off on average, and up to 0.9 and 1.2; the surface energy is untested."}, "notes": ["The band edges are the crystal's own, and leave out the face's states in the gap.", "The cut breaks 13.1 Zr–O (2.03 to 2.30 Å) and 9.8 Ca–O (2.49 to 2.56 Å) bonds per nm², for the two new faces together.", "The slab is bare and stoichiometric. A learned potential (PET-OMat) chose its cut and starting positions, from which r²SCAN relaxed it, with its middle held. A reconstruction may have been missed.", "The remaining notes are on the crystal's structure and ground state.", "The gap in r²SCAN is typically 20 to 30% too narrow, by our tests."], "values": {"surface_energy_J_per_m2": 1.54, "ionisation_energy_eV": 6.25, "electron_affinity_eV": 1.82, "ionisation_energy_hse06_eV": 6.95, "electron_affinity_hse06_eV": 1.46, "gap_at_face_eV": 3.97, "filled_surface_states_above_valence_top_eV": 0.19, "empty_surface_states_below_conduction_bottom_eV": 0.27, "tensile_surface_stress_averaged_over_directions_N_per_m": 0.5, "outer_atoms_move_out_from_slab_middle_A": {"O": 0.1}}, "structure": {"cell": {"a": 6.368, "c": 26.512}, "sites": [["Ca", "6c", 0, 0, 0.3331], ["Zr", "3a", 0, 0, 0], ["Zr", "18f", 0.001, 0.3734, 0.8862], ["O", "6c", 0, 0, 0.2386], ["O", "6c", 0, 0, 0.425], ["O", "18f", 0.0086, 0.2903, 0.9599], ["O", "18f", 0.0142, 0.2906, 0.1361]], "relaxed_in": "r²SCAN", "starting_structure": "a guess, made by putting other elements into another crystal's structure, and relaxing or resizing it with learned potentials", "slab": {"atoms": 100, "thickness_A": 20.4, "surface_cell": {"a": 6.37, "b": 9.57, "gamma": 90.0}}}, "ground_state": {"method": "r²SCAN", "program": "dft", "energy_above_hull_meV_per_atom": 0, "magnetic_order": "none"}, "notes_on_the_results": {"notes": ["Another cut of this face gives 1.6 J/m²."]}, "run_times": {"this_property": ["The learned potential PET-OMat, first guess at the structure, which DFT may not use (25 atoms): 8 s on 4 vCPUs (Intel Xeon).", "The learned potential PET-OMat, screening and relaxations of candidate slabs, 4 runs: from 64 s (at most 128 atoms, 1 face) to 7.4 min (at most 128 atoms, 13 faces) on 16 vCPUs, summing to 13 min.", "r²SCAN relaxation in a fixed cell, 8 runs (cell with vacuum): from 15 s (75 atoms, 9 k-points, 2 steps) to 84 s (150 atoms, 4 k-points, 6 steps) on 16 vCPUs (AMD EPYC), summing to 6.3 min.", "r²SCAN single point, 12 runs: from 11 s (50 atoms, 16 k-points, cell with vacuum) to 72 s (150 atoms, 6 k-points, cell with vacuum) on 16 vCPUs (AMD EPYC), summing to 6.4 min.", "r²SCAN single point, 3 runs: from 19 s (50 atoms, 4 k-points, cell with vacuum) to 28 s (25 atoms, 60 k-points) on 4 vCPUs (AMD EPYC), summing to 70 s.", "r²SCAN single point with band energies, 4 runs (cell with vacuum): from 28 s (75 atoms, 16 k-points, bands at 8 k-points) to 2.6 min (150 atoms, 6 k-points, bands at 14 k-points) on 16 vCPUs (AMD EPYC), summing to 6.4 min.", "r²SCAN single point with band energies (25 atoms, 25 k-points, bands at 1 k-point): 11 s on 4 vCPUs (AMD EPYC).", "HSE06 single point with band energies (25 atoms, 25 k-points, bands at 2 k-points): 26 s on 16 vCPUs (AMD EPYC).", "HSE06 single point, 4 runs (4 k-points, cell with vacuum): from 31 s (50 atoms) to 3.1 min (100 atoms) on 16 vCPUs (AMD EPYC), summing to 6.7 min.", "Together these used 10 vCPU-hours.", "These runs were for 4 cuts of its faces together."]}}